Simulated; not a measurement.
{"formula": "ScZrCu6", "space_group": "Pmm2", "property": "electric field gradients and quadrupole couplings", "method": {"name": "r²SCAN", "program": "dft", "known_error": "In our tests on 74 crystals, 83 quadrupole couplings of various elements lay typically 10% from the measured ones, and within 25% four times in five, though small ones can be far off."}, "notes": ["The gradients are for atoms at rest. Vzz is the tensor's principal value of largest size. A coupling is the size of eQVzz/h, for the isotope's tabulated quadrupole moment Q (Stone, IAEA, INDC(NDS)-0833, 2021). A site's number counts its element's sites in the structure's order."], "caution": "Some of these results are doubtful; see the notes after them.", "values": {"sites": {"Sc": {"Vzz_1e21_V_per_m2": 1.54, "asymmetry": 0.2, "isotope": "45Sc", "quadrupole_coupling_size_MHz": 8.18, "highest_NQR_line_MHz": 1.74}, "Zr": {"Vzz_1e21_V_per_m2": 4.19, "asymmetry": 0.34, "isotope": "91Zr", "quadrupole_coupling_size_MHz": 17.8, "highest_NQR_line_MHz": 5.23}, "Cu1": {"Vzz_1e21_V_per_m2": -1.4, "asymmetry": 0.11, "Vzz_axis": "along c", "isotope": "63Cu", "quadrupole_coupling_size_MHz": 7.42, "highest_NQR_line_MHz": 3.72}, "Cu2": {"Vzz_1e21_V_per_m2": -0.78, "asymmetry": 0.23, "Vzz_axis": "along c", "isotope": "63Cu", "quadrupole_coupling_size_MHz": 4.13, "highest_NQR_line_MHz": 2.08}, "Cu3": {"Vzz_1e21_V_per_m2": -1.34, "asymmetry": 0.76, "Vzz_axis": "along a", "isotope": "63Cu", "quadrupole_coupling_size_MHz": 7.14, "highest_NQR_line_MHz": 3.9}, "Cu4": {"Vzz_1e21_V_per_m2": -1.4, "asymmetry": 0.86, "Vzz_axis": "along a", "isotope": "63Cu", "quadrupole_coupling_size_MHz": 7.46, "highest_NQR_line_MHz": 4.16}}}, "structure": {"cell": {"a": 4.417, "b": 5.541, "c": 4.589}, "sites": [["Sc", "1a", 0, 0, 0], ["Zr", "1d", 0.5, 0.5, 0.3025], ["Cu", "1b", 0, 0.5, 0.9528], ["Cu", "1c", 0.5, 0, 0.3442], ["Cu", "2g", 0, 0.2539, 0.4934], ["Cu", "2h", 0.5, 0.2409, 0.8069]], "relaxed_in": "r²SCAN", "starting_structure": "a calculated one from the Open Quantum Materials Database"}, "ground_state": {"method": "r²SCAN", "program": "dft", "energy_above_hull_meV_per_atom": 41, "magnetic_order": "none"}, "notes_on_the_results": {"notes": ["By Löwdin's projections, Cu1's d orbitals hold 9.71 electrons, and dxy + dx²−y² − (dxz + dyz)/2 − dz² is −0.01, with z along the axis of Vzz; Cu3's d orbitals hold 9.71 electrons, and dxy + dx²−y² − (dxz + dyz)/2 − dz² is +0.01, with z along the axis of Vzz; Cu4's d orbitals hold 9.71 electrons, and dxy + dx²−y² − (dxz + dyz)/2 − dz² is −0.02, with z along the axis of Vzz. These counts move charge from anions to cations, so they compare only between sites with like neighbours, and to about 0.03 electron. A positive imbalance makes Vzz more positive, but uneven p orbitals, which aren't counted, often outweigh it.", "At Sc and Zr, a coarser mesh of k-points may change the gradient by up to a quarter, or by 0.04 × 10²¹ V/m² where it is small.", "Where the asymmetry is near 1, Vzz's sign and axis say little."]}, "run_times": {"this_property": ["r²SCAN single point with electric field gradients, 2 runs (8 atoms): 35 s (1,600 k-points) and 62 s (3,600 k-points) on 16 vCPUs (AMD EPYC).", "r²SCAN single point (8 atoms, 784 k-points): 72 s on 4 vCPUs (AMD EPYC).", "Together these used 31 vCPU-minutes."]}}